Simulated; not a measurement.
{"material": "amorphous Ca₀.₆Ti₀.₄O₁.₄ on 4H-SiC", "family": "amorphous insulators on GaN and silicon carbide", "design": {"channel": "4H-SiC", "host": "Ca", "guest": "Ti", "share": 0.4, "nitrogen": 0}, "what": "one periodic stack of amorphous Ca₀.₆Ti₀.₄O₁.₄ and 4H-SiC(0001), with two interfaces", "formula": "Ca25Ti17C120H24O71Si120", "method": "Quenched from the melt with the learned potential PET-MAD, and partly relaxed in r²SCAN with the channel's inner planes held. The barriers use this stack's line-up, HSE06 edges for the channel, and dielectric-dependent PBE0 edges for the vibrating glass. The channel is two mirrored halves, whose backs are capped with hydrogen and face each other across a gap.", "check_against_measurements": {"summary": "Barriers for holes were compared with 18 photoemission values from three groups, mostly of simple oxides on GaN. A change of insulator within one group's values was 0.63 eV off, against 1.03 eV for predicting no change, but among the metal oxides alone it was hardly better than predicting no change. Barriers for electrons failed the same check (1.6 eV off, no better than no change), and oxynitrides, the interface's own dipole and the other properties are unchecked.", "properties": {"barrier for holes": {"bar": "missed, with an error in a change of 0.63 eV, where 0.5 was allowed and predicting no change gives 1.03", "least_change_taken_as_resolved": "0.65 eV"}}, "failed": {"barrier for electrons": "an error in a change of 1.63 eV, against a bar of 0.50 and 1.60 for predicting no change"}}, "known_limit": "Against 12 measured cases on GaN and SiC, ten of this method's conduction edges were within about 0.8 eV, as often high as low. MgO's was about 3 eV too low, and that of an oxide of Al and Ti 1.5 eV too high. So a change in the barrier for electrons between insulators was no better than predicting none.", "caveats": ["By our own rule, a cell is partly crystallised if its cations' strongest Bragg peak is over half a perfect crystal's. Glassy ones have 0.15 to 0.4 of it, and some lie between.", "The hybrid's gaps of these glasses can miss those of real films by about 2 eV either way. Silica's is 9.9 eV against a measured 8.9 (Afanas'ev and Stesmans, 2000), and MgO's barriers on GaN are 2.3 eV for holes and 0.1 for electrons, against a measured 1.2 and 2.8 (Supardan and colleagues, 2019)."], "quench_ps": 13.8, "partly_crystallised": false, "strongest_bragg_peak_of_the_cations": 0.344, "barriers_ev": {"electrons": 0.057, "holes": 2.765}, "r2scan_gap_at_one_k_point_ev": 1.876, "largest_force_left_ev_angstrom": 0.037, "structure_from_learned_potential": {"lattice_angstrom": [[9.228, 5.328, 0.0], [-9.228, 5.328, 0.0], [0.0, 0.0, 47.418]], "sites_fractional": [["Si", 0.0051, 0.4999, 0.5804], ["Si", 0.1657, 0.8341, 0.5773], ["Si", 0.002, 0.9983, 0.5783], ["Si", 0.1648, 0.3293, 0.5789], ["Si", 0.3346, 0.6765, 0.5767], ["Si", 0.3314, 0.1617, 0.5765], ["Si", 0.4981, 0.5082, 0.5797], ["Si", 0.6667, 0.8385, 0.5773], ["Si", 0.5024, 0.0052, 0.5758], ["Si", 0.6657, 0.3373, 0.5797], ["Si", 0.8341, 0.6682, 0.579], ["Si", 0.8341, 0.1699, 0.5799], ["C", 0.1655, 0.6679, 0.5646], ["C", 0.3333, 0.9986, 0.5634], ["C", 0.1663, 0.165, 0.5644], ["C", 0.3307, 0.5035, 0.5658], ["C", 0.5023, 0.8378, 0.5634], ["C", 0.4977, 0.3369, 0.5661], ["C", 0.6669, 0.6699, 0.5655], ["C", 0.8361, 0.003, 0.5658], ["C", 0.6693, 0.1723, 0.5649], ["C", 0.8357, 0.501, 0.5663], ["C", 0.9991, 0.8334, 0.5643], ["C", 0.0006, 0.3332, 0.5655], ["Si", 0.1658, 0.6663, 0.5249], ["Si", 0.3332, 0.9996, 0.5242], ["Si", 0.1662, 0.1663, 0.5248], ["Si", 0.3326, 0.5004, 0.5254], ["Si", 0.5004, 0.8338, 0.5242], ["Si", 0.4998, 0.3344, 0.5255], ["Si", 0.6666, 0.667, 0.5253], ["Si", 0.8341, 0.0008, 0.5253], ["Si", 0.6678, 0.1684, 0.5251], ["Si", 0.834, 0.4999, 0.5259], ["Si", 0.9995, 0.8332, 0.5248], ["Si", 0.9998, 0.3334, 0.5256], ["C", 0.1667, 0.5, 0.5117], ["C", 0.3333, 0.8333, 0.5117], ["C", 0.1667, 1.0, 0.5117], ["C", 0.3333, 0.3333, 0.5117], ["C", 0.5, 0.6667, 0.5117], ["C", 0.5, 0.1667, 0.5117], ["C", 0.6667, 0.5, 0.5117], ["C", 0.8333, 0.8333, 0.5117], ["C", 0.6667, 1.0, 0.5117], ["C", 0.8333, 0.3333, 0.5117], ["C", 0.0, 0.6667, 0.5117], ["C", 0.0, 0.1667, 0.5117], ["Si", 0.1667, 0.5, 0.4717], ["Si", 0.3333, 0.8333, 0.4717], ["Si", 0.1667, 1.0, 0.4717], ["Si", 0.3333, 0.3333, 0.4717], ["Si", 0.5, 0.6667, 0.4717], ["Si", 0.5, 0.1667, 0.4717], ["Si", 0.6667, 0.5, 0.4717], ["Si", 0.8333, 0.8333, 0.4717], ["Si", 0.6667, 1.0, 0.4717], ["Si", 0.8333, 0.3333, 0.4717], ["Si", 0.0, 0.6667, 0.4717], ["Si", 0.0, 0.1667, 0.4717], ["C", 0.1667, 0.6667, 0.4584], ["C", 0.3333, 0.0, 0.4584], ["C", 0.1667, 0.1667, 0.4584], ["C", 0.3333, 0.5, 0.4584], ["C", 0.5, 0.8333, 0.4584], ["C", 0.5, 0.3333, 0.4584], ["C", 0.6667, 0.6667, 0.4584], ["C", 0.8333, 0.0, 0.4584], ["C", 0.6667, 0.1667, 0.4584], ["C", 0.8333, 0.5, 0.4584], ["C", 0.0, 0.8333, 0.4584], ["C", 0.0, 0.3333, 0.4584], ["Si", 0.1667, 0.6667, 0.4186], ["Si", 0.3333, 0.0, 0.4186], ["Si", 0.1667, 0.1667, 0.4186], ["Si", 0.3333, 0.5, 0.4186], ["Si", 0.5, 0.8333, 0.4186], ["Si", 0.5, 0.3333, 0.4186], ["Si", 0.6667, 0.6667, 0.4186], ["Si", 0.8333, 0.0, 0.4186], ["Si", 0.6667, 0.1667, 0.4186], ["Si", 0.8333, 0.5, 0.4186], ["Si", 0.0, 0.8333, 0.4186], ["Si", 0.0, 0.3333, 0.4186], ["C", 1.0, 0.5, 0.4055], ["C", 0.1667, 0.8333, 0.4055], ["C", 0.0, 0.0, 0.4055], ["C", 0.1667, 0.3333, 0.4055], ["C", 0.3333, 0.6667, 0.4055], ["C", 0.3333, 0.1667, 0.4055], ["C", 0.5, 0.5, 0.4055], ["C", 0.6667, 0.8333, 0.4055], ["C", 0.5, 1.0, 0.4055], ["C", 0.6667, 0.3333, 0.4055], ["C", 0.8333, 0.6667, 0.4055], ["C", 0.8333, 0.1667, 0.4055], ["Si", 1.0, 0.5, 0.3655], ["Si", 0.1667, 0.8333, 0.3655], ["Si", 0.0, 0.0, 0.3655], ["Si", 0.1667, 0.3333, 0.3655], ["Si", 0.3333, 0.6667, 0.3655], ["Si", 0.3333, 0.1667, 0.3655], ["Si", 0.5, 0.5, 0.3655], ["Si", 0.6667, 0.8333, 0.3655], ["Si", 0.5, 1.0, 0.3655], ["Si", 0.6667, 0.3333, 0.3655], ["Si", 0.8333, 0.6667, 0.3655], ["Si", 0.8333, 0.1667, 0.3655], ["C", 0.1667, 0.6667, 0.3522], ["C", 0.3333, 0.0, 0.3522], ["C", 0.1667, 0.1667, 0.3522], ["C", 0.3333, 0.5, 0.3522], ["C", 0.5, 0.8333, 0.3522], ["C", 0.5, 0.3333, 0.3522], ["C", 0.6667, 0.6667, 0.3522], ["C", 0.8333, 0.0, 0.3522], ["C", 0.6667, 0.1667, 0.3522], ["C", 0.8333, 0.5, 0.3522], ["C", 0.0, 0.8333, 0.3522], ["C", 0.0, 0.3333, 0.3522], ["H", 0.1667, 0.6667, 0.3297], ["H", 0.3333, 0.0, 0.3297], ["H", 0.1667, 0.1667, 0.3297], ["H", 0.3333, 0.5, 0.3297], ["H", 0.5, 0.8333, 0.3297], ["H", 0.5, 0.3333, 0.3297], ["H", 0.6667, 0.6667, 0.3297], ["H", 0.8333, 0.0, 0.3297], ["H", 0.6667, 0.1667, 0.3297], ["H", 0.8333, 0.5, 0.3297], ["H", 0.0, 0.8333, 0.3297], ["H", 0.0, 0.3333, 0.3297], ["Si", 0.0003, 0.502, 0.9974], ["Si", 0.1659, 0.8338, 0.999], ["Si", 0.0003, 0.9993, 0.9981], ["Si", 0.1657, 0.3334, 0.9975], ["Si", 0.3337, 0.6663, 0.9993], ["Si", 0.3333, 0.1671, 0.0005], ["Si", 0.5002, 0.5009, 0.0007], ["Si", 0.6648, 0.8332, 0.0013], ["Si", 0.5004, 0.9967, 0.0006], ["Si", 0.6677, 0.3366, 0.0001], ["Si", 0.833, 0.6667, 0.0025], ["Si", 0.8324, 0.1654, 0.9984], ["C", 0.1664, 0.6666, 0.0125], ["C", 0.3341, 0.9996, 0.0131], ["C", 0.1651, 0.167, 0.0125], ["C", 0.3324, 0.4983, 0.0125], ["C", 0.4992, 0.8318, 0.0142], ["C", 0.5015, 0.3352, 0.0135], ["C", 0.6656, 0.6671, 0.0139], ["C", 0.8337, 0.0007, 0.0126], ["C", 0.6675, 0.1684, 0.0123], ["C", 0.8339, 0.4999, 0.0134], ["C", 0.9996, 0.834, 0.0132], ["C", 0.9988, 0.3328, 0.0114], ["Si", 0.1664, 0.6665, 0.0524], ["Si", 0.3332, 0.9994, 0.0529], ["Si", 0.1659, 0.1668, 0.0524], ["Si", 0.3326, 0.4992, 0.0526], ["Si", 0.4994, 0.8329, 0.0534], ["Si", 0.5003, 0.3337, 0.0533], ["Si", 0.6662, 0.6667, 0.0536], ["Si", 0.834, 0.0008, 0.0527], ["Si", 0.6672, 0.1673, 0.0528], ["Si", 0.8339, 0.4997, 0.0531], ["Si", 0.0004, 0.834, 0.053], ["Si", 0.9999, 0.3332, 0.052], ["C", 0.1667, 0.5, 0.0663], ["C", 0.3333, 0.8333, 0.0663], ["C", 0.1667, 1.0, 0.0663], ["C", 0.3333, 0.3333, 0.0663], ["C", 0.5, 0.6667, 0.0663], ["C", 0.5, 0.1667, 0.0663], ["C", 0.6667, 0.5, 0.0663], ["C", 0.8333, 0.8333, 0.0663], ["C", 0.6667, 1.0, 0.0663], ["C", 0.8333, 0.3333, 0.0663], ["C", 0.0, 0.6667, 0.0663], ["C", 0.0, 0.1667, 0.0663], ["Si", 0.1667, 0.5, 0.1062], ["Si", 0.3333, 0.8333, 0.1062], ["Si", 0.1667, 1.0, 0.1062], ["Si", 0.3333, 0.3333, 0.1062], ["Si", 0.5, 0.6667, 0.1062], ["Si", 0.5, 0.1667, 0.1062], ["Si", 0.6667, 0.5, 0.1062], ["Si", 0.8333, 0.8333, 0.1062], ["Si", 0.6667, 1.0, 0.1062], ["Si", 0.8333, 0.3333, 0.1062], ["Si", 0.0, 0.6667, 0.1062], ["Si", 0.0, 0.1667, 0.1062], ["C", 0.1667, 0.6667, 0.1195], ["C", 0.3333, 0.0, 0.1195], ["C", 0.1667, 0.1667, 0.1195], ["C", 0.3333, 0.5, 0.1195], ["C", 0.5, 0.8333, 0.1195], ["C", 0.5, 0.3333, 0.1195], ["C", 0.6667, 0.6667, 0.1195], ["C", 0.8333, 0.0, 0.1195], ["C", 0.6667, 0.1667, 0.1195], ["C", 0.8333, 0.5, 0.1195], ["C", 0.0, 0.8333, 0.1195], ["C", 0.0, 0.3333, 0.1195], ["Si", 0.1667, 0.6667, 0.1593], ["Si", 0.3333, 0.0, 0.1593], ["Si", 0.1667, 0.1667, 0.1593], ["Si", 0.3333, 0.5, 0.1593], ["Si", 0.5, 0.8333, 0.1593], ["Si", 0.5, 0.3333, 0.1593], ["Si", 0.6667, 0.6667, 0.1593], ["Si", 0.8333, 0.0, 0.1593], ["Si", 0.6667, 0.1667, 0.1593], ["Si", 0.8333, 0.5, 0.1593], ["Si", 0.0, 0.8333, 0.1593], ["Si", 0.0, 0.3333, 0.1593], ["C", 1.0, 0.5, 0.1725], ["C", 0.1667, 0.8333, 0.1725], ["C", 0.0, 0.0, 0.1725], ["C", 0.1667, 0.3333, 0.1725], ["C", 0.3333, 0.6667, 0.1725], ["C", 0.3333, 0.1667, 0.1725], ["C", 0.5, 0.5, 0.1725], ["C", 0.6667, 0.8333, 0.1725], ["C", 0.5, 1.0, 0.1725], ["C", 0.6667, 0.3333, 0.1725], ["C", 0.8333, 0.6667, 0.1725], ["C", 0.8333, 0.1667, 0.1725], ["Si", 1.0, 0.5, 0.2124], ["Si", 0.1667, 0.8333, 0.2124], ["Si", 0.0, 0.0, 0.2124], ["Si", 0.1667, 0.3333, 0.2124], ["Si", 0.3333, 0.6667, 0.2124], ["Si", 0.3333, 0.1667, 0.2124], ["Si", 0.5, 0.5, 0.2124], ["Si", 0.6667, 0.8333, 0.2124], ["Si", 0.5, 1.0, 0.2124], ["Si", 0.6667, 0.3333, 0.2124], ["Si", 0.8333, 0.6667, 0.2124], ["Si", 0.8333, 0.1667, 0.2124], ["C", 0.1667, 0.6667, 0.2257], ["C", 0.3333, 0.0, 0.2257], ["C", 0.1667, 0.1667, 0.2257], ["C", 0.3333, 0.5, 0.2257], ["C", 0.5, 0.8333, 0.2257], ["C", 0.5, 0.3333, 0.2257], ["C", 0.6667, 0.6667, 0.2257], ["C", 0.8333, 0.0, 0.2257], ["C", 0.6667, 0.1667, 0.2257], ["C", 0.8333, 0.5, 0.2257], ["C", 0.0, 0.8333, 0.2257], ["C", 0.0, 0.3333, 0.2257], ["H", 0.1667, 0.6667, 0.2483], ["H", 0.3333, 0.0, 0.2483], ["H", 0.1667, 0.1667, 0.2483], ["H", 0.3333, 0.5, 0.2483], ["H", 0.5, 0.8333, 0.2483], ["H", 0.5, 0.3333, 0.2483], ["H", 0.6667, 0.6667, 0.2483], ["H", 0.8333, 0.0, 0.2483], ["H", 0.6667, 0.1667, 0.2483], ["H", 0.8333, 0.5, 0.2483], ["H", 0.0, 0.8333, 0.2483], ["H", 0.0, 0.3333, 0.2483], ["O", 0.9902, 0.5005, 0.9637], ["Ca", 0.3701, 0.9756, 0.821], ["Ca", 0.0445, 0.3425, 0.8472], ["O", 0.167, 0.3378, 0.9627], ["Ti", 0.4285, 0.6753, 0.8286], ["O", 0.9885, 0.9122, 0.7439], ["Ca", 0.9765, 0.807, 0.9359], ["O", 0.5899, 0.2534, 0.8959], ["O", 0.1642, 0.3133, 0.6129], ["O", 0.7581, 0.7049, 0.7829], ["O", 0.8986, 0.0698, 0.8533], ["O", 0.5736, 0.0843, 0.7236], ["O", 0.6599, 0.8362, 0.9663], ["Ca", 0.9916, 0.6551, 0.6409], ["Ti", 0.158, 0.6442, 0.8771], ["O", 0.2668, 0.1114, 0.8547], ["O", 0.5347, 0.9761, 0.6624], ["O", 0.7361, 0.5884, 0.9119], ["Ca", 0.3451, 0.5097, 0.9345], ["O", 0.2305, 0.5965, 0.9074], ["O", 0.2523, 0.5878, 0.848], ["Ti", 0.657, 0.4981, 0.6984], ["O", 0.3047, 0.0556, 0.9069], ["Ca", 0.1827, 0.1635, 0.9365], ["O", 0.7176, 0.4191, 0.7247], ["O", 0.8329, 0.2832, 0.7561], ["O", 0.8103, 0.6361, 0.6782], ["O", 0.8365, 0.6748, 0.6131], ["O", 0.4914, 0.7091, 0.661], ["Ti", 0.6234, 0.104, 0.8867], ["O", 0.147, 0.8723, 0.6649], ["O", 0.4387, 0.8075, 0.8033], ["Ca", 0.3008, 0.2791, 0.7024], ["O", 0.5327, 0.3404, 0.6787], ["O", 0.5397, 0.9697, 0.9153], ["O", 0.8596, 0.2811, 0.8137], ["O", 0.161, 0.8411, 0.6116], ["Ti", 0.173, 0.9345, 0.8811], ["O", 0.4006, 0.7701, 0.7148], ["Ca", 0.984, 0.1453, 0.6445], ["O", 0.3909, 0.346, 0.9103], ["O", 0.8834, 0.0134, 0.7909], ["Ca", 0.0561, 0.0386, 0.8249], ["O", 0.7837, 0.6501, 0.8425], ["O", 0.5276, 0.5566, 0.711], ["O", 0.6546, 0.8511, 0.6124], ["O", 0.2013, 0.1476, 0.6603], ["O", 0.8154, 0.1472, 0.9626], ["O", 0.8493, 0.9411, 0.6714], ["Ca", 0.4894, 0.1511, 0.9398], ["O", 0.814, 0.1862, 0.8953], ["Ti", 0.1708, 0.0008, 0.6352], ["Ti", 0.5055, 0.8592, 0.6319], ["Ca", 0.4539, 0.3268, 0.6352], ["O", 0.344, 0.6676, 0.9654], ["Ti", 0.4148, 0.2527, 0.8814], ["O", 0.5172, 0.3803, 0.8547], ["Ti", 0.825, 0.8754, 0.764], ["O", 0.016, 0.9953, 0.6137], ["O", 0.508, 0.0056, 0.6105], ["O", 0.6657, 0.3513, 0.9642], ["O", 0.8156, 0.6544, 0.9673], ["O", 0.9813, 0.4906, 0.874], ["Ca", 0.9843, 0.8775, 0.6955], ["O", 0.2657, 0.0559, 0.722], ["O", 0.2084, 0.8265, 0.8544], ["O", 0.5192, 0.5118, 0.965], ["Ca", 0.9915, 0.3708, 0.9285], ["Ca", 0.507, 0.904, 0.7574], ["Ti", 0.7366, 0.2564, 0.7215], ["Ca", 0.3632, 0.9521, 0.6949], ["Ca", 0.7332, 0.7578, 0.8785], ["O", 0.5831, 0.7851, 0.8498], ["O", 0.2574, 0.4656, 0.6845], ["Ca", 0.7564, 0.4637, 0.8706], ["O", 0.8096, 0.2292, 0.6892], ["O", 0.0287, 0.506, 0.6146], ["Ca", 0.6921, 0.2037, 0.6442], ["O", 0.0005, 0.9937, 0.9639], ["O", 0.5132, 0.9896, 0.9662], ["Ti", 0.7308, 0.2795, 0.7896], ["O", 0.3423, 0.1759, 0.9668], ["O", 0.079, 0.2394, 0.9018], ["O", 0.1154, 0.7672, 0.9035], ["O", 0.1777, 0.2285, 0.7473], ["Ca", 0.02, 0.2567, 0.7774], ["O", 0.4864, 0.5508, 0.8116], ["O", 0.6518, 0.3352, 0.614], ["Ti", 0.9235, 0.0795, 0.8907], ["Ca", 0.716, 0.7308, 0.6441], ["Ti", 0.1773, 0.0636, 0.7537], ["Ca", 0.6884, 0.9686, 0.6963], ["Ti", 0.6743, 0.5775, 0.8114], ["O", 0.9995, 0.9369, 0.8887], ["Ca", 0.2633, 0.5113, 0.6367], ["O", 0.161, 0.8384, 0.965], ["O", 0.1487, 0.2714, 0.8153], ["O", 0.2412, 0.0582, 0.7901], ["Ti", 0.415, 0.629, 0.6959], ["Ti", 0.6731, 0.5131, 0.9466], ["O", 0.776, 0.9334, 0.9146], ["Ca", 0.2988, 0.7998, 0.9358], ["O", 0.8327, 0.169, 0.6142], ["O", 0.3473, 0.7099, 0.6116], ["O", 0.5642, 0.0599, 0.8518], ["O", 0.4928, 0.5238, 0.6141], ["Ca", 0.3675, 0.2994, 0.8144], ["O", 0.5843, 0.0985, 0.7908], ["O", 0.6586, 0.4034, 0.8001], ["Ca", 0.7022, 0.0066, 0.823], ["O", 0.3216, 0.1318, 0.6109], ["O", 0.7012, 0.8938, 0.7418], ["Ti", 0.6829, 0.9784, 0.9432]]}, "structure_after_r2scan": {"lattice_angstrom": [[9.228, 5.328, 0.0], [-9.228, 5.328, 0.0], [0.0, 0.0, 47.418]], "sites_fractional": [["Si", 0.0048, 0.4988, 0.5801], ["Si", 0.1652, 0.8328, 0.577], ["Si", 0.0017, 0.9974, 0.5779], ["Si", 0.1651, 0.3283, 0.5789], ["Si", 0.3342, 0.6743, 0.5766], ["Si", 0.3308, 0.1601, 0.5763], ["Si", 0.4989, 0.5074, 0.5795], ["Si", 0.6666, 0.837, 0.5772], ["Si", 0.5019, 0.0034, 0.5759], ["Si", 0.6646, 0.3358, 0.5798], ["Si", 0.8338, 0.6674, 0.5786], ["Si", 0.8337, 0.169, 0.5799], ["C", 0.1655, 0.667, 0.5646], ["C", 0.3333, 0.9975, 0.5635], ["C", 0.1662, 0.1642, 0.5644], ["C", 0.3308, 0.5022, 0.5658], ["C", 0.502, 0.8364, 0.5634], ["C", 0.4971, 0.3355, 0.5661], ["C", 0.667, 0.6692, 0.5653], ["C", 0.8356, 0.0022, 0.5659], ["C", 0.6686, 0.1709, 0.5652], ["C", 0.8351, 0.4998, 0.5664], ["C", 0.999, 0.8325, 0.5642], ["C", 0.0005, 0.3321, 0.5656], ["Si", 0.1658, 0.6662, 0.5248], ["Si", 0.3332, 0.9993, 0.5242], ["Si", 0.1662, 0.1661, 0.5248], ["Si", 0.3325, 0.5001, 0.5254], ["Si", 0.5003, 0.8336, 0.5242], ["Si", 0.4995, 0.334, 0.5255], ["Si", 0.6666, 0.6669, 0.5252], ["Si", 0.8341, 0.0006, 0.5253], ["Si", 0.6677, 0.1682, 0.5252], ["Si", 0.8339, 0.4995, 0.5259], ["Si", 0.9995, 0.833, 0.5247], ["Si", 0.9997, 0.3331, 0.5256], ["C", 0.1667, 0.5, 0.5117], ["C", 0.3333, 0.8333, 0.5117], ["C", 0.1667, 1.0, 0.5117], ["C", 0.3333, 0.3333, 0.5117], ["C", 0.5, 0.6667, 0.5117], ["C", 0.5, 0.1667, 0.5117], ["C", 0.6667, 0.5, 0.5117], ["C", 0.8333, 0.8333, 0.5117], ["C", 0.6667, 1.0, 0.5117], ["C", 0.8333, 0.3333, 0.5117], ["C", 0.0, 0.6667, 0.5117], ["C", 0.0, 0.1667, 0.5117], ["Si", 0.1667, 0.5, 0.4717], ["Si", 0.3333, 0.8333, 0.4717], ["Si", 0.1667, 1.0, 0.4717], ["Si", 0.3333, 0.3333, 0.4717], ["Si", 0.5, 0.6667, 0.4717], ["Si", 0.5, 0.1667, 0.4717], ["Si", 0.6667, 0.5, 0.4717], ["Si", 0.8333, 0.8333, 0.4717], ["Si", 0.6667, 1.0, 0.4717], ["Si", 0.8333, 0.3333, 0.4717], ["Si", 0.0, 0.6667, 0.4717], ["Si", 0.0, 0.1667, 0.4717], ["C", 0.1667, 0.6667, 0.4584], ["C", 0.3333, 0.0, 0.4584], ["C", 0.1667, 0.1667, 0.4584], ["C", 0.3333, 0.5, 0.4584], ["C", 0.5, 0.8333, 0.4584], ["C", 0.5, 0.3333, 0.4584], ["C", 0.6667, 0.6667, 0.4584], ["C", 0.8333, 0.0, 0.4584], ["C", 0.6667, 0.1667, 0.4584], ["C", 0.8333, 0.5, 0.4584], ["C", 0.0, 0.8333, 0.4584], ["C", 0.0, 0.3333, 0.4584], ["Si", 0.1667, 0.6667, 0.4186], ["Si", 0.3333, 0.0, 0.4186], ["Si", 0.1667, 0.1667, 0.4186], ["Si", 0.3333, 0.5, 0.4186], ["Si", 0.5, 0.8333, 0.4186], ["Si", 0.5, 0.3333, 0.4186], ["Si", 0.6667, 0.6667, 0.4186], ["Si", 0.8333, 0.0, 0.4186], ["Si", 0.6667, 0.1667, 0.4186], ["Si", 0.8333, 0.5, 0.4186], ["Si", 0.0, 0.8333, 0.4186], ["Si", 0.0, 0.3333, 0.4186], ["C", 1.0, 0.5, 0.4055], ["C", 0.1667, 0.8333, 0.4055], ["C", 0.0, 0.0, 0.4055], ["C", 0.1667, 0.3333, 0.4055], ["C", 0.3333, 0.6667, 0.4055], ["C", 0.3333, 0.1667, 0.4055], ["C", 0.5, 0.5, 0.4055], ["C", 0.6667, 0.8333, 0.4055], ["C", 0.5, 1.0, 0.4055], ["C", 0.6667, 0.3333, 0.4055], ["C", 0.8333, 0.6667, 0.4055], ["C", 0.8333, 0.1667, 0.4055], ["Si", 1.0, 0.5, 0.3655], ["Si", 0.1667, 0.8333, 0.3655], ["Si", 0.0, 0.0, 0.3655], ["Si", 0.1667, 0.3333, 0.3655], ["Si", 0.3333, 0.6667, 0.3655], ["Si", 0.3333, 0.1667, 0.3655], ["Si", 0.5, 0.5, 0.3655], ["Si", 0.6667, 0.8333, 0.3655], ["Si", 0.5, 1.0, 0.3655], ["Si", 0.6667, 0.3333, 0.3655], ["Si", 0.8333, 0.6667, 0.3655], ["Si", 0.8333, 0.1667, 0.3655], ["C", 0.1667, 0.6667, 0.3522], ["C", 0.3333, 0.0, 0.3522], ["C", 0.1667, 0.1667, 0.3522], ["C", 0.3333, 0.5, 0.3522], ["C", 0.5, 0.8333, 0.3522], ["C", 0.5, 0.3333, 0.3522], ["C", 0.6667, 0.6667, 0.3522], ["C", 0.8333, 0.0, 0.3522], ["C", 0.6667, 0.1667, 0.3522], ["C", 0.8333, 0.5, 0.3522], ["C", 0.0, 0.8333, 0.3522], ["C", 0.0, 0.3333, 0.3522], ["H", 0.1667, 0.6667, 0.3297], ["H", 0.3333, 0.0, 0.3297], ["H", 0.1667, 0.1667, 0.3297], ["H", 0.3333, 0.5, 0.3297], ["H", 0.5, 0.8333, 0.3297], ["H", 0.5, 0.3333, 0.3297], ["H", 0.6667, 0.6667, 0.3297], ["H", 0.8333, 0.0, 0.3297], ["H", 0.6667, 0.1667, 0.3297], ["H", 0.8333, 0.5, 0.3297], ["H", 0.0, 0.8333, 0.3297], ["H", 0.0, 0.3333, 0.3297], ["Si", 0.0, 0.5013, 0.9975], ["Si", 0.1664, 0.833, 0.9991], ["Si", 0.9999, 0.998, 0.9982], ["Si", 0.1655, 0.3325, 0.9977], ["Si", 0.3337, 0.6654, 0.9993], ["Si", 0.3335, 0.1666, 0.0004], ["Si", 0.5002, 0.4999, 0.001], ["Si", 0.6648, 0.8322, 0.0016], ["Si", 0.5004, 0.9958, 0.0008], ["Si", 0.6673, 0.3354, 0.0005], ["Si", 0.8329, 0.6658, 0.0027], ["Si", 0.8321, 0.1642, 0.9988], ["C", 0.1666, 0.6659, 0.0124], ["C", 0.3343, 0.9992, 0.013], ["C", 0.1652, 0.1662, 0.0123], ["C", 0.3323, 0.4976, 0.0125], ["C", 0.4991, 0.8309, 0.0142], ["C", 0.5011, 0.3342, 0.0135], ["C", 0.6657, 0.6664, 0.0139], ["C", 0.8337, 0.9998, 0.0126], ["C", 0.6673, 0.1674, 0.0123], ["C", 0.8338, 0.4992, 0.0134], ["C", 0.9998, 0.8331, 0.0131], ["C", 0.9987, 0.3322, 0.0113], ["Si", 0.1665, 0.6664, 0.0524], ["Si", 0.3333, 0.9993, 0.0528], ["Si", 0.1659, 0.1666, 0.0524], ["Si", 0.3326, 0.499, 0.0527], ["Si", 0.4992, 0.8326, 0.0534], ["Si", 0.5001, 0.3335, 0.0533], ["Si", 0.6661, 0.6666, 0.0537], ["Si", 0.834, 0.0006, 0.0528], ["Si", 0.6671, 0.1672, 0.0528], ["Si", 0.8338, 0.4995, 0.0532], ["Si", 0.0004, 0.8336, 0.053], ["Si", 0.9998, 0.3329, 0.0521], ["C", 0.1667, 0.5, 0.0663], ["C", 0.3333, 0.8333, 0.0663], ["C", 0.1667, 1.0, 0.0663], ["C", 0.3333, 0.3333, 0.0663], ["C", 0.5, 0.6667, 0.0663], ["C", 0.5, 0.1667, 0.0663], ["C", 0.6667, 0.5, 0.0663], ["C", 0.8333, 0.8333, 0.0663], ["C", 0.6667, 1.0, 0.0663], ["C", 0.8333, 0.3333, 0.0663], ["C", 0.0, 0.6667, 0.0663], ["C", 0.0, 0.1667, 0.0663], ["Si", 0.1667, 0.5, 0.1062], ["Si", 0.3333, 0.8333, 0.1062], ["Si", 0.1667, 1.0, 0.1062], ["Si", 0.3333, 0.3333, 0.1062], ["Si", 0.5, 0.6667, 0.1062], ["Si", 0.5, 0.1667, 0.1062], ["Si", 0.6667, 0.5, 0.1062], ["Si", 0.8333, 0.8333, 0.1062], ["Si", 0.6667, 1.0, 0.1062], ["Si", 0.8333, 0.3333, 0.1062], ["Si", 0.0, 0.6667, 0.1062], ["Si", 0.0, 0.1667, 0.1062], ["C", 0.1667, 0.6667, 0.1195], ["C", 0.3333, 0.0, 0.1195], ["C", 0.1667, 0.1667, 0.1195], ["C", 0.3333, 0.5, 0.1195], ["C", 0.5, 0.8333, 0.1195], ["C", 0.5, 0.3333, 0.1195], ["C", 0.6667, 0.6667, 0.1195], ["C", 0.8333, 0.0, 0.1195], ["C", 0.6667, 0.1667, 0.1195], ["C", 0.8333, 0.5, 0.1195], ["C", 0.0, 0.8333, 0.1195], ["C", 0.0, 0.3333, 0.1195], ["Si", 0.1667, 0.6667, 0.1593], ["Si", 0.3333, 0.0, 0.1593], ["Si", 0.1667, 0.1667, 0.1593], ["Si", 0.3333, 0.5, 0.1593], ["Si", 0.5, 0.8333, 0.1593], ["Si", 0.5, 0.3333, 0.1593], ["Si", 0.6667, 0.6667, 0.1593], ["Si", 0.8333, 0.0, 0.1593], ["Si", 0.6667, 0.1667, 0.1593], ["Si", 0.8333, 0.5, 0.1593], ["Si", 0.0, 0.8333, 0.1593], ["Si", 0.0, 0.3333, 0.1593], ["C", 1.0, 0.5, 0.1725], ["C", 0.1667, 0.8333, 0.1725], ["C", 0.0, 0.0, 0.1725], ["C", 0.1667, 0.3333, 0.1725], ["C", 0.3333, 0.6667, 0.1725], ["C", 0.3333, 0.1667, 0.1725], ["C", 0.5, 0.5, 0.1725], ["C", 0.6667, 0.8333, 0.1725], ["C", 0.5, 1.0, 0.1725], ["C", 0.6667, 0.3333, 0.1725], ["C", 0.8333, 0.6667, 0.1725], ["C", 0.8333, 0.1667, 0.1725], ["Si", 1.0, 0.5, 0.2124], ["Si", 0.1667, 0.8333, 0.2124], ["Si", 0.0, 0.0, 0.2124], ["Si", 0.1667, 0.3333, 0.2124], ["Si", 0.3333, 0.6667, 0.2124], ["Si", 0.3333, 0.1667, 0.2124], ["Si", 0.5, 0.5, 0.2124], ["Si", 0.6667, 0.8333, 0.2124], ["Si", 0.5, 1.0, 0.2124], ["Si", 0.6667, 0.3333, 0.2124], ["Si", 0.8333, 0.6667, 0.2124], ["Si", 0.8333, 0.1667, 0.2124], ["C", 0.1667, 0.6667, 0.2257], ["C", 0.3333, 0.0, 0.2257], ["C", 0.1667, 0.1667, 0.2257], ["C", 0.3333, 0.5, 0.2257], ["C", 0.5, 0.8333, 0.2257], ["C", 0.5, 0.3333, 0.2257], ["C", 0.6667, 0.6667, 0.2257], ["C", 0.8333, 0.0, 0.2257], ["C", 0.6667, 0.1667, 0.2257], ["C", 0.8333, 0.5, 0.2257], ["C", 0.0, 0.8333, 0.2257], ["C", 0.0, 0.3333, 0.2257], ["H", 0.1667, 0.6667, 0.2483], ["H", 0.3333, 0.0, 0.2483], ["H", 0.1667, 0.1667, 0.2483], ["H", 0.3333, 0.5, 0.2483], ["H", 0.5, 0.8333, 0.2483], ["H", 0.5, 0.3333, 0.2483], ["H", 0.6667, 0.6667, 0.2483], ["H", 0.8333, 0.0, 0.2483], ["H", 0.6667, 0.1667, 0.2483], ["H", 0.8333, 0.5, 0.2483], ["H", 0.0, 0.8333, 0.2483], ["H", 0.0, 0.3333, 0.2483], ["O", 0.9905, 0.4998, 0.9638], ["Ca", 0.3679, 0.9647, 0.8211], ["Ca", 0.0404, 0.3326, 0.8479], ["O", 0.1661, 0.3361, 0.9627], ["Ti", 0.426, 0.6636, 0.8285], ["O", 0.9861, 0.8976, 0.744], ["Ca", 0.9788, 0.8046, 0.9366], ["O", 0.585, 0.2448, 0.8958], ["O", 0.1661, 0.3126, 0.6131], ["O", 0.7556, 0.693, 0.7838], ["O", 0.8927, 0.0599, 0.8533], ["O", 0.5708, 0.0704, 0.7237], ["O", 0.6601, 0.834, 0.9665], ["Ca", 0.9864, 0.6507, 0.6401], ["Ti", 0.1569, 0.6386, 0.877], ["O", 0.2642, 0.1028, 0.8544], ["O", 0.5306, 0.9672, 0.6627], ["O", 0.7319, 0.5799, 0.912], ["Ca", 0.3469, 0.5082, 0.9349], ["O", 0.2314, 0.5916, 0.907], ["O", 0.2505, 0.5794, 0.8476], ["Ti", 0.6499, 0.4788, 0.6974], ["O", 0.2998, 0.0506, 0.9071], ["Ca", 0.1809, 0.1607, 0.9371], ["O", 0.712, 0.4056, 0.7247], ["O", 0.8298, 0.2697, 0.7559], ["O", 0.8002, 0.6219, 0.6776], ["O", 0.8363, 0.6744, 0.6128], ["O", 0.4858, 0.6999, 0.6614], ["Ti", 0.6202, 0.0961, 0.8867], ["O", 0.1424, 0.8646, 0.6652], ["O", 0.4377, 0.7958, 0.8031], ["Ca", 0.2947, 0.2684, 0.7021], ["O", 0.5346, 0.3203, 0.6772], ["O", 0.5355, 0.9638, 0.9153], ["O", 0.8566, 0.2678, 0.8135], ["O", 0.1593, 0.8383, 0.6115], ["Ti", 0.1696, 0.9271, 0.8814], ["O", 0.3955, 0.756, 0.715], ["Ca", 0.9792, 0.1373, 0.644], ["O", 0.3871, 0.3418, 0.9095], ["O", 0.8811, 0.0013, 0.7907], ["Ca", 0.0508, 0.0277, 0.8254], ["O", 0.7782, 0.6386, 0.8431], ["O", 0.513, 0.5296, 0.7093], ["O", 0.6537, 0.8473, 0.6125], ["O", 0.1981, 0.1412, 0.6606], ["O", 0.815, 0.1456, 0.9628], ["O", 0.8437, 0.9299, 0.671], ["Ca", 0.4879, 0.1477, 0.94], ["O", 0.8108, 0.182, 0.8954], ["Ti", 0.1686, 0.9956, 0.6346], ["Ti", 0.5034, 0.8533, 0.6315], ["Ca", 0.4455, 0.3245, 0.6349], ["O", 0.3435, 0.665, 0.9654], ["Ti", 0.4105, 0.2448, 0.8815], ["O", 0.5147, 0.37, 0.8543], ["Ti", 0.8228, 0.8615, 0.7642], ["O", 0.0158, 0.9936, 0.6135], ["O", 0.5065, 0.0013, 0.6108], ["O", 0.6649, 0.3488, 0.9643], ["O", 0.8159, 0.6536, 0.9674], ["O", 0.9803, 0.4857, 0.8732], ["Ca", 0.9754, 0.8637, 0.6948], ["O", 0.2685, 0.0492, 0.7228], ["O", 0.2072, 0.82, 0.8545], ["O", 0.5187, 0.5086, 0.9652], ["Ca", 0.9916, 0.3613, 0.9307], ["Ca", 0.505, 0.8905, 0.7571], ["Ti", 0.7324, 0.2436, 0.7213], ["Ca", 0.3587, 0.9415, 0.6946], ["Ca", 0.7292, 0.7483, 0.8792], ["O", 0.5786, 0.7733, 0.8501], ["O", 0.2468, 0.4554, 0.6843], ["Ca", 0.7539, 0.4543, 0.8715], ["O", 0.8069, 0.218, 0.6893], ["O", 0.0293, 0.505, 0.6144], ["Ca", 0.6827, 0.1965, 0.6436], ["O", 0.9996, 0.9915, 0.9639], ["O", 0.5147, 0.9886, 0.9662], ["Ti", 0.7286, 0.2671, 0.7894], ["O", 0.3431, 0.1754, 0.9666], ["O", 0.0736, 0.2302, 0.902], ["O", 0.1138, 0.7605, 0.9035], ["O", 0.1712, 0.2149, 0.7473], ["Ca", 0.0166, 0.2449, 0.7776], ["O", 0.4818, 0.5373, 0.8117], ["O", 0.6483, 0.333, 0.6141], ["Ti", 0.9177, 0.0702, 0.891], ["Ca", 0.7057, 0.7164, 0.643], ["Ti", 0.1745, 0.052, 0.7537], ["Ca", 0.6828, 0.9553, 0.6958], ["Ti", 0.6698, 0.5638, 0.8122], ["O", 0.9946, 0.9279, 0.8886], ["Ca", 0.2413, 0.5069, 0.6369], ["O", 0.1631, 0.8383, 0.965], ["O", 0.1433, 0.2601, 0.8158], ["O", 0.2379, 0.0478, 0.7902], ["Ti", 0.4076, 0.6147, 0.6954], ["Ti", 0.6731, 0.5109, 0.9472], ["O", 0.7687, 0.9267, 0.9143], ["Ca", 0.2965, 0.7941, 0.936], ["O", 0.831, 0.1672, 0.6144], ["O", 0.3462, 0.7047, 0.6116], ["O", 0.5619, 0.0496, 0.8516], ["O", 0.4971, 0.524, 0.6139], ["Ca", 0.3607, 0.2865, 0.8149], ["O", 0.5828, 0.0862, 0.7907], ["O", 0.659, 0.3929, 0.8004], ["Ca", 0.6982, 0.9949, 0.823], ["O", 0.3188, 0.1292, 0.611], ["O", 0.698, 0.8762, 0.7416], ["Ti", 0.6797, 0.9762, 0.9439]]}, "definitions": "The barrier for holes is the channel's valence edge less the insulator's, and that for electrons is the insulator's conduction edge less the channel's. By our own rule, the glass's valence edge passes over one filled level for every 20 anions, which in oxides usually puts it 0.2 to 0.7 eV under the highest, and with nitrogen can put it further. Its conduction edge passes over up to as many empty levels that are spread over fewer than ten atoms.", "run_times": ["r²SCAN and HSE06 on the channel's crystal (8 atoms): 8 s on 16 vCPUs (Intel Xeon).", "melt, quench and vibrations of the glass with PET-MAD, 6 runs (108 atoms): 1,828 to 1,943 s each on 4 vCPUs (AMD EPYC).", "r²SCAN relaxation of the glass in the DFT code, 6 runs (108 atoms): 170 to 753 s each on 16 vCPUs (AMD EPYC, Intel Xeon).", "levels of the glass in the DFT code, once with HSE06 and twice with dielectric-dependent PBE0, 6 runs (108 atoms): 351 to 775 s each on 16 vCPUs (AMD EPYC, Intel Xeon).", "melt and quench of the insulator on the channel with PET-MAD, 10 runs (281 atoms): 707 to 1,510 s each on 16 vCPUs (AMD EPYC, Intel Xeon).", "r²SCAN relaxation of the stack in the DFT code, 10 runs (377 atoms): 262 to 895 s each on 16 vCPUs (AMD EPYC, Intel Xeon)."]}